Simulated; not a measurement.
{"formula": "GaAlSb2", "space_group": "P-4m2", "property": "a dopant's or impurity's charge states, levels and formation energy", "of": {"defect": "In on Al's site"}, "series": ["Guests on Al's site in GaAlSb2 (P-4m2)", "In on Al's site in different crystals"], "results": {"r²SCAN+rVV10": {"method": {"name": "r²SCAN+rVV10 supercell at one k-point, searched from several starting structures in PBEsol, corrected for its size, and set against HSE06's band edges, with the energies of the states that are stable or nearly so from a larger supercell of 96 atoms at four k-points", "program": "VASP 6.6.1 for the supercells and the alignment of the band edges, and our DFT code for the host's permittivities, gap in HSE06 and competing phases, with our own scripts for the search, the relaxations and the size correction", "known_error": "As it's run here, against 16 measured levels of s and p elements on a site (12 in Si or Ge), this method was 0.09 eV off on average, or 7% of the gap (34% at worst), where guessing mid-gap is 31% off. That passed our mark. It gave no value for 2 more. The tests of the method as it's run here weren't blind: the calculation, and our rules for which values count, were refined after results on those cases had been seen, though nothing was fitted to them. Formation energies were checked only for 8 interstitial 3d metals in Si, and were 0.43 eV (16%) from measured ones on average, and mostly too low.", "formation_energies": "They are VASP's, all raised by 0.02 eV, which is our DFT code's difference from it on single points at a charge of 0, each with its own elements. That is because VASP's PAW files here are lighter."}, "values": {"host_band_gap_in_HSE06_eV": 1.09, "stable_charges": [0], "transition_levels": [], "formation_energy_with_fermi_level_at_valence_band_top_eV": {"0": 0.09}, "formation_energy_with_fermi_level_in_mid_gap_eV": 0.09, "growth_for_these_energies": {"favours_the_defect": "most", "chemical_potentials_from_elements_at_0_K_eV": {"In": 0.0, "Al": -0.07}, "in_equilibrium_with": ["solid InSb from the Materials Project", "solid AlSb from the Materials Project"]}}, "bader_charges": {"method": "Bader's partition of r²SCAN+rVV10's density in our DFT code, on VASP's structures and spins, in units of e. They are usually much smaller than formal charges.", "by_the_cell's_charge": {"0": {"guest": 0.5, "atom_that_it_replaces": 1.84, "nearest_neighbours": [{"element": "Sb", "count": 4, "mean_charge": -0.8, "in_the_perfect_crystal": -1.12}]}}}, "second_code": {"method": "Our DFT code repeated the stable states in r²SCAN+rVV10 as single points on VASP's structures and spins, with its own PAW files and its own energies of the elements. It then searched each for a lower electronic state, with the spin free and the atoms held. The structures, the band edges, any change in a larger supercell and any hydrogen-like estimate are taken from the first calculation, so those aren't checked.", "formation_energy_from_the_elements_in_mid_gap": {"VASP_eV": 0.14, "dft_eV": 0.16, "difference_as_percent": 14.9}, "search_by_charge": {"0": "It found no state more than 0.05 eV lower."}}}, "HSE06": {"method": {"name": "HSE06 supercell at one k-point, with the atoms relaxed from where r²SCAN+rVV10 left them after a search in PBEsol, and corrected for its size, with r²SCAN+rVV10's changes of energy in a larger supercell of 96 atoms at four k-points", "program": "Our DFT code, after the semilocal runs in VASP 6.6.1, with our own scripts for the search, the relaxations and the size correction", "known_error": "As it's run here, against 18 measured levels of s and p elements on a site (13 in Si or Ge), this method was 0.08 eV off on average, or 9% of the gap (36% at worst), and mostly too high, where guessing mid-gap is 32% off. That passed our mark. The tests of the method as it's run here weren't blind: the calculation, and our rules for which values count, were refined after results on those cases had been seen, though nothing was fitted to them."}, "values": {"host_band_gap_eV": 1.09, "stable_charges": [0], "transition_levels": []}}, "DD-RSH-CAM": {"method": {"name": "DD-RSH-CAM supercell at one k-point, with the atoms relaxed from where r²SCAN+rVV10 left them after a search in PBEsol, and corrected for its size, with r²SCAN+rVV10's changes of energy in a larger supercell of 96 atoms at four k-points", "program": "Our DFT code, after the semilocal runs in VASP 6.6.1, with our own scripts for the search, the relaxations and the size correction", "known_error": "As it's run here, against 16 measured levels of s and p elements on a site (13 in Si or Ge), this method was 0.10 eV off on average, or 10% of the gap (42% at worst), and mostly too high, where guessing mid-gap is 31% off. That passed our mark. It gave no value for 2 more. The tests of the method as it's run here weren't blind: the calculation, and our rules for which values count, were refined after results on those cases had been seen, though nothing was fitted to them."}, "values": {"host_band_gap_eV": 1.16, "stable_charges": [0], "transition_levels": []}}}, "agreement": "The functionals r²SCAN+rVV10, HSE06 and DD-RSH-CAM agree that this defect stays neutral, with no donor or acceptor level. These results aren't independent: the hybrids start from r²SCAN+rVV10's structures and spins, or from each other's, and try no other charge, and r²SCAN+rVV10 takes HSE06's band edges.", "formation_energy_from_the_elements_in_mid_gap": {"about": "The guest comes from its element at 0 K, and any atom that it replaces returns to its own, so no compound limits their chemical potentials. The Fermi level is in the middle of HSE06's gap, and each method has its own lowest charge there. The elements have r²SCAN's structures and magnetic orders in each method, but for weak moments and moves worth under 0.05 eV, and any change that r²SCAN found in a larger supercell is added in each. Unless it's noted otherwise, the r²SCAN and rev-vdW-DF2 values are VASP's, shifted by our DFT code's difference from it on single points in r²SCAN. The HSE06 value comes from the same code and supercells as its levels, with no dispersion forces. The rev-vdW-DF2 value comes from single points in VASP on r²SCAN's structures and spins, at each charge within 0.5 eV of the lowest in r²SCAN. HSE06's and rev-vdW-DF2's formation energies haven't been checked against measurements.", "r²SCAN+rVV10": {"program": "VASP, shifted towards our DFT code", "charge": 0, "energy_eV": 0.16}, "HSE06": {"program": "our DFT code", "charge": 0, "energy_eV": 0.26, "by_charge_with_fermi_level_at_valence_band_top_eV": {"0": 0.26}}, "rev-vdW-DF2": {"program": "VASP, shifted towards our DFT code", "charge": 0, "energy_eV": 0.39}, "agreement": {"on_the_sign": "they agree", "spread_eV": 0.23, "spread_as_percent_of_the_mean_size": 85}}, "explaining_quantities": {"about": "These are for the first supercell, and the charges that came out stable, except those whose energy is only an estimate. Each functional relaxes from the last one's structure, and stops once it's predicted to gain under 8 meV more (16 in r²SCAN, after its first step), so distances may be a few hundredths of an Å off its own minimum, or still the last one's. One k-point can split bonds that should be equal, by as much as 6% for a soft centre in a narrow gap, and so a splitting of that size doesn't show a real distortion. A guest's move off its site may be false too. Orbitals are Kohn–Sham ones at the supercell's one k-point, which misses the band edges, and count from that functional's own valence-band top with no correction for the cell's charge, so they aren't transition levels. The nearest atoms needn't all be bonded.", "host_band_edges_on_r²SCAN+rVV10's_structure_with_the_mean_potentials_aligned": {"r²SCAN+rVV10": {"valence_band_top_eV": 0.0, "conduction_band_bottom_eV": 0.73}, "HSE06": {"valence_band_top_eV": -0.23, "conduction_band_bottom_eV": 0.86}}, "host_static_permittivity_in_r²SCAN_principal_values": [13.6, 13.6, 13.6], "r²SCAN+rVV10": {"moments_and_shares": "within VASP's atomic spheres", "nearest_atoms_of_the_replaced_atom_Å": {"Sb": [2.66, 2.66, 2.66, 2.66]}, "by_charge": {"0": {"no_atom_moved_in_this_functional": true, "nearest_atoms_Å": {"Sb": [2.78, 2.78, 2.78, 2.78]}, "guest_off_its_site_Å": 0.01, "largest_move_of_a_host_atom_Å": 0.13, "the_cell's_moment_μB": 0, "highest_filled_orbital": {"eV": -0.14, "percent_on_the_guest": 2}, "lowest_empty_orbital": {"eV": 1.45, "percent_on_the_guest": 1}}}}, "HSE06": {"moments_and_shares": "Hirshfeld's and Voronoi's, in our DFT code", "nearest_atoms_of_the_replaced_atom_Å": {"Sb": [2.65, 2.65, 2.66, 2.66]}, "by_charge": {"0": {"no_atom_moved_in_this_functional": true, "nearest_atoms_Å": {"Sb": [2.78, 2.78, 2.78, 2.78]}, "guest_off_its_site_Å": 0.01, "largest_move_of_a_host_atom_Å": 0.13, "the_cell's_moment_μB": 0, "highest_filled_orbital": {"eV": -0.17, "percent_on_the_guest": 2}, "lowest_empty_orbital": {"eV": 1.84, "percent_on_the_guest": 1}}}}, "DD-RSH-CAM": {"moments_and_shares": "Hirshfeld's and Voronoi's, in our DFT code", "nearest_atoms_of_the_replaced_atom_Å": {"Sb": [2.65, 2.65, 2.65, 2.65]}, "by_charge": {"0": {"nearest_atoms_Å": {"Sb": [2.78, 2.79, 2.79, 2.79]}, "guest_off_its_site_Å": 0.01, "largest_move_of_a_host_atom_Å": 0.14, "the_cell's_moment_μB": 0, "highest_filled_orbital": {"eV": -0.16, "percent_on_the_guest": 2}, "lowest_empty_orbital": {"eV": 1.84, "percent_on_the_guest": 1}}}}}, "structure": {"host": {"relaxed_in": "r²SCAN+rVV10", "relaxed_by": "our DFT code", "cell": {"a": 4.338, "c": 6.129}, "sites": [["Ga", "1a", 0, 0, 0], ["Al", "1c", 0.5, 0.5, 0.5], ["Sb", "2g", 0, 0.5, 0.2487]], "starting_structure": "an ordered model of a disordered alloy, made by putting other elements into a structure from the Materials Project or the Crystallography Open Database and relaxing it with the learned potential PET-OMat"}, "defect_in_r²SCAN+rVV10": {"supercell_vectors_Å": [[-4.338, -8.677, -6.129], [4.338, -8.677, 6.129], [-8.677, 4.338, 6.129]], "the_16_nearest_atoms_from_the_guest_by_charge_Å": {"0": [["Sb", 0.0, -2.25, 1.63], ["Sb", 0.01, 2.26, 1.63], ["Sb", -2.26, 0.0, -1.62], ["Sb", 2.27, 0.01, -1.61], ["Al", 0.01, -4.34, 0.01], ["Al", -0.01, 4.35, 0.01], ["Ga", 2.19, -2.18, -3.08], ["Al", 4.36, 0.01, 0.03], ["Al", -4.36, 0.0, 0.0], ["Ga", -2.19, 2.19, -3.08], ["Ga", 2.19, 2.19, -3.08], ["Ga", 2.18, -2.17, 3.1], ["Ga", -2.2, -2.18, -3.09], ["Ga", -2.19, 2.19, 3.1], ["Ga", -2.19, -2.18, 3.11], ["Ga", 2.19, 2.2, 3.11]]}}}, "notes": {"on all the methods": ["Charges from +2 to −2 were calculated, in a supercell of 48 atoms whose images lie 11.5 Å apart. There, at one mean-value k-point, away from Γ, VASP relaxed 19 defect structures with PBEsol, and then, with r²SCAN+rVV10, the best at each charge that the defect held. A relaxation stops, often at its first step in the second functional, once it is predicted to gain under 4 meV more in the first or 8 meV in the second (16 after its first step), and that gain is counted. One that runs out of steps may have up to 50 meV left. The size correction (after Kumagai and Oba) uses a static permittivity of 13.6. Of the structures in PBEsol, 4 began from random distortions, at a charge of 0. Where PBEsol left other forms near the best there, the lowest few were relaxed in r²SCAN+rVV10 too. That stage found no clearly lower state that is counted.", "An electron that might trap itself beside it wasn't sought.", "Only the nearest neighbours are listed, so longer bonds may be left out.", "Every value leaves out spin–orbit coupling, which in r²SCAN+rVV10 narrows the host's gap by 0.21 eV (28%).", "The host was relaxed with its symmetry kept. On a coarser k-mesh that both codes took, VASP's gap with the supercell's PAW files differs from our DFT code's in HSE06 by +0.032 eV (+2.9%), and in DD-RSH-CAM by +0.132 eV (+11.2%). The conduction-band bottom is set by our DFT code's gap, so depths below it from VASP's cells would change by as much against VASP's own.", "DD-RSH-CAM's share of exact exchange comes from the electronic permittivity in r²SCAN, and wasn't made self-consistent. Fitted to the screening in the random-phase approximation on r²SCAN's bands, its inverse range is 1.15 Å⁻¹.", "The search can still miss a lower structure. In 91 settled defects of a random sample, twelve further random starting structures at each charge that they held lowered the least energy at some Fermi level by over 0.1 eV in 11, in r²SCAN's first supercell. The median of those falls was 0.4 eV (17% of the gap), and the largest 1.9 eV. Counting unstable charges too, 27 of 424 states fell by over 0.1 eV. This record's values include no such further random structures.", "To scale any error here, 0.1 eV is 9.1% of this crystal's gap in HSE06. The tests and other runs of ours that the methods' notes cite mostly used earlier builds of the programs."], "on r²SCAN+rVV10": ["Aligned by the mean electrostatic potential, HSE06's valence-band top lies 0.23 eV below r²SCAN+rVV10's, and its conduction-band bottom 0.13 eV above r²SCAN+rVV10's, whose gap is 0.73 eV with the supercell's settings. Unless it is said below, a deep level stays put while those edges move, so its depth changes by that edge's shift.", "With r²SCAN+rVV10, VASP also relaxed the states that are stable or nearly so in a larger supercell, of 96 atoms whose images lie 15.0 Å apart, and corrected them likewise. That changed their energies by −0.01 eV at 0. In that cell they and the perfect crystal were last relaxed with four k-points in place of one, which by itself changed their energies by up to 0.01 eV. The results include those changes, while the structures are the first cell's. Any other charge takes the change of the nearest one that was repeated. Counting from the valence-band top, the first cell alone gave no level in the gap.", "The defect is neutral at every Fermi level, with no level in the gap.", "At a charge of 0, it has 4 Sb at 2.78 Å, where Al had 4 Sb at 2.66 Å.", "These energies put the crystal 4 meV per atom above its competing phases of other formulas, which is within the functional's error, so it is taken as level with them, which narrows the chemical potentials' range or fixes them.", "The chemical potentials rest on energies at 0 K in r²SCAN+rVV10, by our DFT code, of the elements, the host and any competing phases, each relaxed within its symmetry and searched for lower magnetic states in small cells. Those phases were picked from lists of known and predicted crystals by earlier calculations and learned potentials' estimates, so one may have been missed. Unmeasured cells that seem to be only the host with a little of the guest weren't counted.", "The formation energy depends only on the difference between the two chemical potentials, and other pairs may give the same."], "on HSE06": ["Our DFT code then relaxed the perfect cell and one of the defect's structures in HSE06, on the same lattice but without dispersion forces. The perfect cell's atoms moved by up to 0.01 Å, which gained 0.00 eV, and the defect's structures were given the same moves beforehand. The valence-band top and the gap of 1.09 eV are HSE06's by our DFT code for the crystal's own cell, whose atoms were relaxed likewise, but on a k-mesh and with its symmetry kept. That hardly changed the gap.", "At each structure's end our DFT code searched for a lower electronic state, with the net spin free. The atoms were held in that search, so it can miss a state that is lower only once they have moved. For the states that count it found none more than 0.03 eV lower.", "With r²SCAN+rVV10, VASP also relaxed the states that are stable or nearly so in a larger supercell, of 96 atoms whose images lie 15.0 Å apart, and corrected them likewise. That changed their energies by −0.01 eV at 0. In that cell they and the perfect crystal were last relaxed with four k-points in place of one, which by itself changed their energies by up to 0.01 eV. HSE06 wasn't run in that cell, and its energies at those charges are given the same changes. Any other charge takes the change of the nearest one that was repeated.", "The defect is neutral at every Fermi level, with no level found in the gap. No positive state was found to be stable in the gap. No negative state was found to be stable in the gap.", "Counting from the valence-band top, the study from r²SCAN+rVV10's energies, in the same gap, has no level in the gap.", "At a charge of 0, it has 4 Sb at 2.78 Å, where Al had 4 Sb at 2.66 Å.", "The defect's own relaxation in HSE06 gained 0.00 eV at 0."], "on DD-RSH-CAM": ["Our DFT code then relaxed the perfect cell and one of the defect's structures in DD-RSH-CAM, on the same lattice but without dispersion forces. The perfect cell's atoms moved by up to 0.02 Å, which gained 0.02 eV, and the defect's structures were given the same moves beforehand. The valence-band top and the gap of 1.16 eV are DD-RSH-CAM's by our DFT code for the crystal's own cell, whose atoms were relaxed likewise, but on a k-mesh and with its symmetry kept. That narrowed the gap by 0.01 eV. DD-RSH-CAM's share of exact exchange falls from 100% at short range to 8% at long range, which is the inverse of the crystal's electronic permittivity, and is half way between at 0.4 Å.", "At each structure's end our DFT code searched for a lower electronic state, with the net spin free. The atoms were held in that search, so it can miss a state that is lower only once they have moved. For the states that count it found none more than 0.03 eV lower.", "With r²SCAN+rVV10, VASP also relaxed the states that are stable or nearly so in a larger supercell, of 96 atoms whose images lie 15.0 Å apart, and corrected them likewise. That changed their energies by −0.01 eV at 0. In that cell they and the perfect crystal were last relaxed with four k-points in place of one, which by itself changed their energies by up to 0.01 eV. DD-RSH-CAM wasn't run in that cell, and its energies at those charges are given the same changes. Any other charge takes the change of the nearest one that was repeated.", "The defect is neutral at every Fermi level, with no level found in the gap. No positive state was found to be stable in the gap. No negative state was found to be stable in the gap.", "Counting from the valence-band top, the study from r²SCAN+rVV10's energies, in HSE06's gap of 1.1 eV, has no level in the gap.", "At a charge of 0, it has 4 Sb at 2.79 Å, where Al had 4 Sb at 2.65 Å.", "The defect's own relaxation in DD-RSH-CAM gained 0.00 eV at 0."]}, "run_times": ["HSE06 single point, with a search for lower states, in our DFT code (48 atoms): 128 s on 8 vCPUs (AMD EPYC).", "HSE06 relaxation, with a search for lower states, in our DFT code, 2 runs (48 atoms): 73 to 219 s each on 8 vCPUs (AMD EPYC, Intel Xeon).", "HSE06 band edges of the host in our DFT code (4 atoms): 7 s on 16 vCPUs (AMD EPYC).", "HSE06 relaxation of the host's own cell in our DFT code (4 atoms): 20 s on 8 vCPUs (Intel Xeon).", "HSE06 band edges of the host in our DFT code (4 atoms): 28 s on 8 vCPUs (Intel Xeon).", "DD-RSH-CAM single point, with a search for lower states, in our DFT code (48 atoms): 149 s on 8 vCPUs (AMD EPYC).", "DD-RSH-CAM relaxation, with a search for lower states, in our DFT code, 2 runs (48 atoms): 109 to 284 s each on 8 vCPUs (AMD EPYC).", "DD-RSH-CAM band edges of the host in our DFT code (4 atoms): 7 s on 16 vCPUs (AMD EPYC).", "DD-RSH-CAM relaxation of the host's own cell in our DFT code (4 atoms): 11 s on 8 vCPUs (AMD EPYC).", "DD-RSH-CAM band edges of the host in our DFT code (4 atoms): 43 s on 8 vCPUs (Intel Xeon).", "HSE06 single point of a reference in our DFT code, 2 runs (1 atoms): 11 to 15 s each on 8 vCPUs (AMD EPYC).", "r²SCAN+rVV10 single point, with a search for lower states, in our DFT code, 2 runs (48 atoms): 51 to 57 s each on 8 vCPUs (AMD EPYC, Intel Xeon).", "r²SCAN+rVV10 single point of a reference in our DFT code, 2 runs (1 atoms): 3 to 4 s each on 8 vCPUs (AMD EPYC)."]}